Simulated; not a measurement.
{"formula": "FrYbCoSe3", "space_group": "Cmcm", "property": "Bader charges", "method": {"name": "r²SCAN+rVV10, with Bader's analysis of the density", "program": "our DFT code", "known_error": "In our tests on over 100 crystals, our DFT code's and VASP's mean charges of an element differed by 0.01 e in the median, and by about 0.3 e at most, in perchlorates, where our DFT code's match a calculation with all the electrons."}, "notes": ["A Bader charge is not an oxidation state: in a salt it's usually smaller, and in an alloy it also counts how the atoms share the space.", "Our own script averages the atoms' charges, and gives any maximum of the density on a bond between two like atoms of a non-metal or metalloid to those atoms.", "Electrons between the atoms, as in an electride, count as an atom's unless the density has a maximum there.", "The values leave out spin–orbit coupling.", "The remaining notes are on the crystal's structure and ground state.", "One compound that might be among its lowest competing phases, FrYb₃Se₅ (structure by analogy, space group Pnma, with 36 atoms in its primitive cell), went uncalculated, so the energy above the hull may be too low.", "Nearly all the compounds of Fr from which the hull is built are copies of like elements' compounds, so a missing competing phase is likelier than usual.", "r²SCAN binds trivalent Yb too weakly, by about 0.6 eV for each Yb atom beyond its usual error, and divalent YbCl₂ by 0.4, in our tests against measurement. It also puts Yb's filled 4f levels too high, which narrows the gap of a compound of divalent Yb or closes it.", "r²SCAN+rVV10 can give a metal moments that are too large, or that the real one lacks, and can choose the wrong order."], "caution": "The crystal's structure or ground state is in some doubt; see the notes after the results.", "values": {"mean_charges_e": {"Fr": 0.81, "Yb": 1.72, "Co": 0.72, "Se": -1.08}, "mean_basin_volumes_Å3": {"Fr": 41.2, "Yb": 15.1, "Co": 13.7, "Se": 35.5}}, "structure": {"cell": {"a": 4.036, "b": 16.201, "c": 10.794}, "sites": [["Fr", "4c", 0, 0.2633, 0.25], ["Yb", "4a", 0, 0, 0], ["Co", "4c", 0, 0.539, 0.25], ["Se", "4c", 0, 0.9523, 0.25], ["Se", "8f", 0, 0.3838, 0.5629]], "relaxed_in": "r²SCAN+rVV10", "starting_structure": "a guess, made by putting other elements into another crystal's structure, with its cell estimated from like compounds, by learned potentials and a fit to DFT's volumes"}, "ground_state": {"method": "r²SCAN+rVV10", "program": "our DFT code", "energy_above_hull_meV_per_atom": 0, "magnetic_order": "ferrimagnetic", "kind_of_order_is_decided_in_this_method": false}, "notes_on_the_results": {"notes": ["The remaining notes are on the crystal's structure and ground state.", "The magnetic order is undecided, since the lowest states are too close to rank with confidence.", "In its magnetic order, a distortion shifts atoms by up to 0.03 Å, which is averaged out in the structure that is given.", "With an open 4f shell on Yb, the crystal may really have a gap: in our tests r²SCAN left none in NaYbS₂, to which HSE06 gave 2.2 eV."]}, "run_times": {"this_property": ["Our DFT code, r²SCAN+rVV10 single point with Bader charges (24 atoms, 144 k-points, spin-polarised): 19 min on 16 vCPUs (Intel Xeon)."]}}